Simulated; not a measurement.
{"formula": "Hf2Rh5GaB2", "space_group": "P4/mbm", "property": "electric field gradients and quadrupole couplings", "method": {"name": "r²SCAN", "program": "dft", "known_error": "In our tests on 74 crystals, 83 quadrupole couplings of various elements lay typically 10% from the measured ones, and within 25% four times in five, though small ones can be far off."}, "notes": ["The gradients are for atoms at rest. Vzz is the tensor's principal value of largest size. A coupling is the size of eQVzz/h, for the isotope's tabulated quadrupole moment Q (Stone, IAEA, INDC(NDS)-0833, 2021). A site's number counts its element's sites in the structure's order.", "Spin–orbit coupling is left out, which can move the gradients at and beside Hf. In our tests it moved some heavy elements' by next to nothing, and Bi's in Bi₂Se₃ by over half."], "caution": "Some of these results are doubtful; see the notes after them.", "structure": {"cell": {"a": 9.102, "c": 3.215}, "sites": [["Hf", "4g", 0.1757, 0.6757, 0], ["Rh", "2c", 0, 0.5, 0.5], ["Rh", "8j", 0.0709, 0.2166, 0.5], ["Ga", "2a", 0, 0, 0], ["B", "4g", 0.3767, 0.8767, 0]], "relaxed_in": "r²SCAN", "starting_structure": "a calculated one from the Alexandria database"}, "values": {"sites": {"Hf": {"Vzz_1e21_V_per_m2": 10.2, "asymmetry": 0.75, "isotope": "177Hf", "quadrupole_coupling_size_MHz": 835, "highest_NQR_line_MHz": 168}, "Rh1": {"Vzz_1e21_V_per_m2": -5.44, "asymmetry": 0.05}, "Rh2": {"Vzz_1e21_V_per_m2": -3.05, "asymmetry": 0.92}, "Ga": {"Vzz_1e21_V_per_m2": 1.92, "asymmetry": 0.0, "Vzz_axis": "along c", "isotope": "69Ga", "quadrupole_coupling_size_MHz": 7.95, "highest_NQR_line_MHz": 3.97}, "B": {"Vzz_1e21_V_per_m2": -0.43, "asymmetry": 0.2, "isotope": "11B", "quadrupole_coupling_size_MHz": 0.418, "highest_NQR_line_MHz": 0.21}}}, "ground_state": {"method": "r²SCAN", "program": "dft", "energy_above_hull_meV_per_atom": 19, "magnetic_order": "none"}, "notes_on_the_results": {"notes": ["By Löwdin's projections, Ga's p orbital along the axis of Vzz holds 0.74 electrons, and the two across it 0.85 each on average. These counts move charge from anions to cations, so they compare only between sites with like neighbours, and to about 0.03 electron. In our tests an imbalance of under 0.2 electron followed the gradient poorly.", "At Hf, Rh1, Rh2 and B, a coarser mesh of k-points may change the gradient by up to a quarter, or by 0.04 × 10²¹ V/m² where it is small.", "Where the asymmetry is near 1, Vzz's sign and axis say little."]}, "run_times": {"this_property": ["r²SCAN single point with electric field gradients, 2 runs (20 atoms): 25 s (324 k-points) and 36 s (700 k-points) on 16 vCPUs (Intel Xeon).", "r²SCAN single point (20 atoms, 324 k-points): 32 s on 16 vCPUs (Intel Xeon).", "Together these used 25 vCPU-minutes."]}}